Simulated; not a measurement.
{"title": "Infrared bands before and after a step. First ligand exchange, on Si₀.₅Ge₀.₅(100), with OH on each dimer's Si and H on its Ge, on alternate sides of the row: Hf(NMe₂)₄ binds at O–H and loses NMe₂ as HNMe₂", "sort": "first ligand exchange", "process": "Steps of this sort occur in a precursor's half-cycle of atomic layer deposition. These molecules and this surface are one of many combinations that were calculated for comparison, and need not be a working process.", "equation": "O–H* + Hf(NMe₂)₄ → O–Hf(NMe₂)₃* + HNMe₂", "notation": "A star marks what is bound to the surface. NMe₂ is dimethylamido.", "surface": "Si₀.₅Ge₀.₅(100), with OH on each dimer's Si and H on its Ge, on alternate sides of the row", "molecules": ["Hf(NMe₂)₄, tetrakis(dimethylamido)hafnium (TDMAH)", "HNMe₂, dimethylamine"], "series": [{"series": "on several surfaces: Hf(NMe₂)₄ binds at X–H and loses NMe₂ as HNMe₂", "what_changes": "the surface", "here": "Si₀.₅Ge₀.₅(100), with OH on each dimer's Si and H on its Ge, on alternate sides of the row"}, {"series": "on Si₀.₅Ge₀.₅(100), with OH on each dimer's Si and H on its Ge, on alternate sides of the row: M(NMe₂)₄ binds at O–H and loses NMe₂ as HNMe₂", "what_changes": "the central atom M", "here": "Hf"}, {"series": "on Si₀.₅Ge₀.₅(100), with OH on each dimer's Si and H on its Ge, on alternate sides of the row: HfL₄ binds at O–H and loses L as HL", "what_changes": "the ligand L", "here": "NMe₂"}], "method": {"structures": "The slab was cut from the bulk crystal, with 7 atomic layers and an H-capped back. The lowest 2 layers and their H are held. The best arrangements from annealing with the learned potential PET-MAD-S were at most 0.01 eV lower in DFT. The cell has r²SCAN+rVV10's own lattice constants. The alloy is one random arrangement, with each layer half Ge and every dimer Si–Ge, whereas Ge gathers at a real face. A learned potential (or in a few steps a rule) proposed the step's product, and r²SCAN+rVV10 in our DFT code relaxed it and the surface before the step. Lower forms may exist. The periodic cell is 11.07 by 11.07 Å at 90°, with about 10 Å of vacuum along z. For this record each method relaxed all but the 32 held atoms again, in that same cell, by our quasi-Newton optimiser on VASP's forces, to 0.015 eV/Å unless a doubt says otherwise.", "dft": "Plane-wave PAW DFT in VASP 6.6.1, with a cutoff of 520 eV, a 2×2 mesh of k-points shifted from Γ by 0.5 and 0.5 of a step, Gaussian smearing of 0.01 eV, a dipole correction, and no spin unless a note says so. The slab's Ge has no semicore shells, but for some or all of the atoms that move. A value is r²SCAN+rVV10's unless it names another method.", "vibrations": "Each method's force constants are from central differences of its forces, at ±0.03 Å, or ±0.015 Å for an H on C, N, O, F or another H. Only the atoms whose positions are listed move: the added and the reacting groups, some other groups whose bond to H the step stretches, shortens or turns, and some of the atoms that hold them. The others are held in place, and atoms that a translation of the slab relates share their constants.", "bands": "A band gathers nearby modes with one assignment, and gives their summed intensity and their mean wavenumber, weighted by the intensities of r²SCAN+rVV10's modes. Another method's modes, and those with every moving H replaced by D, are matched by overlap, and left out where that is poor. Modes under 300 cm⁻¹ aren't given, nor the slab's own, nor most that are dark because like groups move out of phase. A band's coupling is the kinetic energy that the held neighbours would have as free masses, as a share of its own. It's stated from 4%, where the band is less sure, and the band is left out from 8%, or from 30% for a ligand's own motion. Some that are given still lie among the slab's own phonons, and would mix with them.", "assignments": "Our code makes the assignments, by each bond's share of the potential energy and the bends' kinetic energies. Shares are rough for bends, and for bonds in a ring or a bridge, so a name with a share under half is unsure too. “On” lists a group's bonded neighbours, and a dash says nothing of a bond's order. Symmetric and antisymmetric compare a bridge's bonds to like atoms, and otherwise the like bonds of the atom that is named first. A skeletal bend changes the directions of the named atom's bonds to heavy atoms. Its share is scaled down above 1100 cm⁻¹, where such motion is mostly recoil. A force constant is the Cartesian one between the bond's two atoms, along the bond, and not a valence one.", "intensities": "An intensity is the usual double-harmonic one, per mole of cells, for only the named directions of the field. The normal one is from the slope of the whole cell's dipole, so it includes the slab's screening, and is that for a field in the vacuum. That slope is found from the forces in fields of ±0.1 V/Å. The in-plane one sums both directions, from PBEsol's Born charges by perturbation theory, with no dipole correction. These are rough on so few k-points, and what their sum misses zero by is taken off the slab's own heavy atoms. ", "anharmonicity": "“With anharmonicity” is an estimate for stretches of H, which takes each bond as a Morse oscillator whose exponent is from DFT's forces at ±0.06 Å, with one exponent for all of a carbon's H. It's rough for hydrogen-bonded groups."}, "known_errors": ["Against 31 measured bands of groups on semiconductors, r²SCAN+rVV10's wavenumbers (with anharmonicity for stretches of H, and otherwise harmonic) are a median 0.6% off, or 12 cm⁻¹, with 12 too high. 30 are within 6%, and the worst is 7% off. Of 23 differences of 20 cm⁻¹ or more between like bands, 23 have the right sign, and their median error is 30%. That passed our marks, which were a median of 2.5%, nine in ten within 6%, four signs in five, and differences to 50%.", "Intensities weren't checked on surfaces. In 21 measured bands of 8 small gases, r²SCAN+rVV10's are a median 18% off, and lie between 0.7 and 1.6 times the measured ones, which are themselves unsure by 10 to 20%.", "On 10 structures, letting one more shell of atoms move moved the bands above 1200 cm⁻¹ by a median of under 0.1% (at most 0.9%), and moved or split the lower ones by a median 0.7% (at most 7.4%). The former's intensities of over 10 km/mol changed by a median of under 1% (at most 87%).", "On 10 structures, a cutoff of 800 eV with finer grids (or on a metal a finer k-mesh and semicore shells) moved the bands above 1200 cm⁻¹ by a median 0.4% (at most 0.9%), and moved or split the lower ones by a median 0.2% (at most 2.1%). The former's intensities of over 10 km/mol changed by a median 3% (at most 25%).", "Wavenumbers are unscaled, and are for this one structure at rest, with its periodic images moving in phase. Overtones, Fermi resonances, line widths, temperature, other conformers and sites, and coupling to groups that are held are all left out."], "before_the_step": {"moving_atoms": "GeSi₂H₃O₂", "modes_given": "9 of 24", "bands": [{"assignment": "O–H stretch of OH on Si", "at": "O73 O79", "modes": 2, "harmonic_per_cm": {"r²SCAN+rVV10": 3802, "rev-vdW-DF2": 3663, "PBEsol": 3694}, "with_anharmonicity_per_cm": 3613, "harmonic_with_D_per_cm": 2768, "bond_Å": {"r²SCAN+rVV10": 0.962, "rev-vdW-DF2": 0.973, "PBEsol": 0.973}, "force_constant_eV_per_Å2": 49.6}, {"assignment": "Ge–H stretch of GeH on Ge and two Si", "at": "Ge56", "modes": 1, "harmonic_per_cm": {"r²SCAN+rVV10": 2035, "rev-vdW-DF2": 1948, "PBEsol": 1978}, "with_anharmonicity_per_cm": 1954, "harmonic_with_D_per_cm": 1449, "bond_Å": {"r²SCAN+rVV10": 1.545, "rev-vdW-DF2": 1.559, "PBEsol": 1.553}, "force_constant_eV_per_Å2": 14.6}, {"assignment": "bend of OH on Si", "at": "O73", "share_percent": 39, "mixed_with": "Si–O stretch of OH on Si (37%); motion of the slab's own bonds (23%)", "modes": 1, "harmonic_per_cm": {"r²SCAN+rVV10": 892, "rev-vdW-DF2": 855, "PBEsol": 857}}, {"assignment": "Si–O stretch of OH on Si", "at": "O79", "share_percent": 47, "mixed_with": "bend of OH on Si (27%); motion of the slab's own bonds (26%)", "modes": 1, "harmonic_per_cm": {"r²SCAN+rVV10": 886, "rev-vdW-DF2": 853, "PBEsol": 856}, "normal_intensity_km_per_mol": {"r²SCAN+rVV10": 0.8, "rev-vdW-DF2": 2.0, "PBEsol": 0.0}, "bond_Å": {"r²SCAN+rVV10": 1.659, "rev-vdW-DF2": 1.677, "PBEsol": 1.67}, "force_constant_eV_per_Å2": 24.4}, {"assignment": "Si–O stretch of OH on Si", "at": "O73 O79", "share_percent": 56, "mixed_with": "bend of OH on Si (26%); motion of the slab's own bonds (18%)", "modes": 2, "harmonic_per_cm": {"r²SCAN+rVV10": 804, "rev-vdW-DF2": 771, "PBEsol": 776}, "range_per_cm": [796, 810], "by_field_per_cm": {"normal": 809, "in_plane": 801}, "bond_Å": {"r²SCAN+rVV10": 1.66, "rev-vdW-DF2": 1.677, "PBEsol": 1.67}, "force_constant_eV_per_Å2": 24.4}, {"assignment": "bend of GeH on Ge and two Si", "at": "Ge56", "modes": 2, "harmonic_per_cm": {"r²SCAN+rVV10": 561, "rev-vdW-DF2": 530, "PBEsol": 534}, "range_per_cm": [548, 566], "harmonic_with_D_per_cm": 400, "normal_intensity_km_per_mol": {"r²SCAN+rVV10": 0.8, "rev-vdW-DF2": 0.8, "PBEsol": 0.6}}], "agreement": "rev-vdW-DF2's wavenumbers lie a mean 4.2% below r²SCAN+rVV10's, and it agrees on the order of 2 of 2 pairs of bands 20 to 200 cm⁻¹ apart. PBEsol's wavenumbers lie a mean 3.5% below r²SCAN+rVV10's, and it agrees on the order of 2 of 2 pairs of bands 20 to 200 cm⁻¹ apart.", "positions_Å": "Si49 6.04 5.10 13.89; Si53 10.54 6.03 13.91; Ge56 3.25 2.16 13.90; O73 5.57 5.55 15.42; H74 6.13 6.20 15.86; O79 10.89 5.49 15.44; H80 11.42 6.07 15.99; H84 2.82 2.48 15.34"}, "after_the_step": {"moving_atoms": "HfGeSi₂C₆H₂₀N₃O₂", "modes_given": "68 of 105", "bands": [{"assignment": "O–H stretch of OH on Si", "at": "O73", "modes": 1, "harmonic_per_cm": {"r²SCAN+rVV10": 3788, "rev-vdW-DF2": 3658, "PBEsol": 3621}, "with_anharmonicity_per_cm": 3597, "harmonic_with_D_per_cm": 2758, "bond_Å": {"r²SCAN+rVV10": 0.962, "rev-vdW-DF2": 0.973, "PBEsol": 0.976}, "force_constant_eV_per_Å2": 49.3}, {"assignment": "antisymmetric C–H stretch of CH₃ on N", "at": "C95 C106 C115", "modes": 3, "harmonic_per_cm": {"r²SCAN+rVV10": 3075, "rev-vdW-DF2": 2996, "PBEsol": 3012}, "with_anharmonicity_per_cm": 2943, "harmonic_with_D_per_cm": 2275, "normal_intensity_km_per_mol": {"r²SCAN+rVV10": 6.9, "rev-vdW-DF2": 6.1, "PBEsol": 3.7}, "in_plane_intensity_km_per_mol": {"PBEsol": 53}, "bond_Å": {"r²SCAN+rVV10": 1.093, "rev-vdW-DF2": 1.102, "PBEsol": 1.104}, "force_constant_eV_per_Å2": 29.6}, {"assignment": "antisymmetric C–H stretch of CH₃ on N", "at": "C95 C97 C104 C106 C113 C115", "modes": 8, "harmonic_per_cm": {"r²SCAN+rVV10": 2984, "rev-vdW-DF2": 2902, "PBEsol": 2919}, "range_per_cm": [2965, 3016], "by_field_per_cm": {"normal": 2972, "in_plane": 2992}, "with_anharmonicity_per_cm": 2852, "harmonic_with_D_per_cm": 2210, "normal_intensity_km_per_mol": {"r²SCAN+rVV10": 160, "rev-vdW-DF2": 170, "PBEsol": 100}, "in_plane_intensity_km_per_mol": {"PBEsol": 270}, "bond_Å": {"r²SCAN+rVV10": 1.101, "rev-vdW-DF2": 1.11, "PBEsol": 1.111}, "force_constant_eV_per_Å2": 27.5}, {"assignment": "C–H stretch of CH₃ on N", "at": "C113", "modes": 1, "harmonic_per_cm": {"r²SCAN+rVV10": 2978, "rev-vdW-DF2": 2896, "PBEsol": 2908}, "with_anharmonicity_per_cm": 2844, "harmonic_with_D_per_cm": 2200, "normal_intensity_km_per_mol": {"r²SCAN+rVV10": 0.0, "rev-vdW-DF2": 0.4, "PBEsol": 12}, "in_plane_intensity_km_per_mol": {"PBEsol": 3.0}, "bond_Å": {"r²SCAN+rVV10": 1.101, "rev-vdW-DF2": 1.11, "PBEsol": 1.112}, "force_constant_eV_per_Å2": 27.6}, {"assignment": "symmetric C–H stretch of CH₃ on N", "at": "C95 C97 C104 C106 C113 C115", "modes": 6, "harmonic_per_cm": {"r²SCAN+rVV10": 2920, "rev-vdW-DF2": 2845, "PBEsol": 2840}, "range_per_cm": [2902, 2938], "with_anharmonicity_per_cm": 2788, "harmonic_with_D_per_cm": 2098, "normal_intensity_km_per_mol": {"r²SCAN+rVV10": 66, "rev-vdW-DF2": 51, "PBEsol": 90}, "in_plane_intensity_km_per_mol": {"PBEsol": 870}, "bond_Å": {"r²SCAN+rVV10": 1.102, "rev-vdW-DF2": 1.111, "PBEsol": 1.113}, "force_constant_eV_per_Å2": 27.1}, {"assignment": "Ge–H stretch of GeH on Ge and two Si", "at": "Ge56", "modes": 1, "harmonic_per_cm": {"r²SCAN+rVV10": 2016, "rev-vdW-DF2": 1926, "PBEsol": 1951}, "with_anharmonicity_per_cm": 1933, "harmonic_with_D_per_cm": 1435, "bond_Å": {"r²SCAN+rVV10": 1.549, "rev-vdW-DF2": 1.564, "PBEsol": 1.557}, "force_constant_eV_per_Å2": 14.2}, {"assignment": "antisymmetric deformation of CH₃ on N", "at": "C95 C97 C104 C106 C113 C115", "modes": 12, "harmonic_per_cm": {"r²SCAN+rVV10": 1476, "rev-vdW-DF2": 1432, "PBEsol": 1410}, "range_per_cm": [1438, 1508], "harmonic_with_D_per_cm": 1062, "normal_intensity_km_per_mol": {"r²SCAN+rVV10": 26, "rev-vdW-DF2": 23, "PBEsol": 34}, "in_plane_intensity_km_per_mol": {"PBEsol": 77}}, {"assignment": "umbrella of CH₃ on N", "at": "C95 C97 C104 C106 C113 C115", "modes": 6, "harmonic_per_cm": {"r²SCAN+rVV10": 1450, "rev-vdW-DF2": 1410, "PBEsol": 1387}, "range_per_cm": [1420, 1457], "harmonic_with_D_per_cm": 1100, "normal_intensity_km_per_mol": {"r²SCAN+rVV10": 2.5, "rev-vdW-DF2": 3.1, "PBEsol": 2.6}, "in_plane_intensity_km_per_mol": {"PBEsol": 32}}, {"assignment": "rock of CH₃ on N", "at": "C95 C97 C104 C106 C113 C115", "share_percent": 60, "mixed_with": "antisymmetric deformation of CH₃ on N (16%)", "modes": 3, "harmonic_per_cm": {"r²SCAN+rVV10": 1279, "rev-vdW-DF2": 1241, "PBEsol": 1235}, "range_per_cm": [1278, 1284], "normal_intensity_km_per_mol": {"r²SCAN+rVV10": 11, "rev-vdW-DF2": 10, "PBEsol": 16}, "in_plane_intensity_km_per_mol": {"PBEsol": 170}}, {"assignment": "antisymmetric N–C stretch of CH₃ on N", "at": "C95 C97 C104 C106 C113 C115", "share_percent": 78, "modes": 3, "harmonic_per_cm": {"r²SCAN+rVV10": 1184, "rev-vdW-DF2": 1157, "PBEsol": 1181}, "range_per_cm": [1181, 1186], "normal_intensity_km_per_mol": {"r²SCAN+rVV10": 38, "rev-vdW-DF2": 33, "PBEsol": 32}, "in_plane_intensity_km_per_mol": {"PBEsol": 87}, "bond_Å": {"r²SCAN+rVV10": 1.447, "rev-vdW-DF2": 1.452, "PBEsol": 1.444}, "force_constant_eV_per_Å2": 20.7}, {"assignment": "rock of CH₃ on N", "at": "C95 C97 C104 C106 C113 C115", "modes": 3, "harmonic_per_cm": {"r²SCAN+rVV10": 1148, "rev-vdW-DF2": 1113, "PBEsol": 1107}, "range_per_cm": [1146, 1151], "harmonic_with_D_per_cm": 923, "normal_intensity_km_per_mol": {"r²SCAN+rVV10": 3.5, "rev-vdW-DF2": 4.6, "PBEsol": 2.1}, "in_plane_intensity_km_per_mol": {"PBEsol": 11}}, {"assignment": "rock of CH₃ on N", "at": "C95 C97 C104 C106 C113 C115", "modes": 6, "harmonic_per_cm": {"r²SCAN+rVV10": 1084, "rev-vdW-DF2": 1052, "PBEsol": 1041}, "range_per_cm": [1075, 1098], "harmonic_with_D_per_cm": 833, "normal_intensity_km_per_mol": {"r²SCAN+rVV10": 2.9, "rev-vdW-DF2": 2.0, "PBEsol": 1.7}, "in_plane_intensity_km_per_mol": {"PBEsol": 5.4}}, {"assignment": "Si–O stretch of O on Hf and Si", "at": "O79", "share_percent": 56, "mixed_with": "symmetric N–C stretch of CH₃ on N (17%); Hf–O stretch of O on Hf and Si (16%)", "modes": 1, "harmonic_per_cm": {"r²SCAN+rVV10": 1015, "rev-vdW-DF2": 980, "PBEsol": 989}, "harmonic_with_D_per_cm": 1000, "bond_Å": {"r²SCAN+rVV10": 1.617, "rev-vdW-DF2": 1.632, "PBEsol": 1.633}, "force_constant_eV_per_Å2": 27.8}, {"assignment": "symmetric N–C stretch of CH₃ on N", "at": "C95 C97 C104 C106 C113 C115", "share_percent": 69, "modes": 3, "harmonic_per_cm": {"r²SCAN+rVV10": 962, "rev-vdW-DF2": 937, "PBEsol": 953}, "range_per_cm": [958, 963], "harmonic_with_D_per_cm": 835, "normal_intensity_km_per_mol": {"r²SCAN+rVV10": 100, "rev-vdW-DF2": 140, "PBEsol": 200}, "in_plane_intensity_km_per_mol": {"PBEsol": 500}, "bond_Å": {"r²SCAN+rVV10": 1.449, "rev-vdW-DF2": 1.453, "PBEsol": 1.445}, "force_constant_eV_per_Å2": 20.4}, {"assignment": "bend of OH on Si", "at": "O73", "share_percent": 40, "mixed_with": "Si–O stretch of OH on Si (36%); motion of the slab's own bonds (23%)", "modes": 1, "harmonic_per_cm": {"r²SCAN+rVV10": 886, "rev-vdW-DF2": 859, "PBEsol": 865}, "normal_intensity_km_per_mol": {"r²SCAN+rVV10": 0.5, "rev-vdW-DF2": 1.7, "PBEsol": 0.1}}, {"assignment": "Si–O stretch of OH on Si", "at": "O73", "share_percent": 62, "mixed_with": "bend of OH on Si (20%); motion of the slab's own bonds (17%)", "modes": 1, "harmonic_per_cm": {"r²SCAN+rVV10": 802, "rev-vdW-DF2": 769, "PBEsol": 778}, "bond_Å": {"r²SCAN+rVV10": 1.662, "rev-vdW-DF2": 1.68, "PBEsol": 1.67}, "force_constant_eV_per_Å2": 23.9}, {"assignment": "bend of GeH on Ge and two Si", "at": "Ge56", "modes": 2, "harmonic_per_cm": {"r²SCAN+rVV10": 568, "rev-vdW-DF2": 538, "PBEsol": 533}, "range_per_cm": [556, 573], "harmonic_with_D_per_cm": 406, "normal_intensity_km_per_mol": {"r²SCAN+rVV10": 0.5, "rev-vdW-DF2": 1.0, "PBEsol": 0.3}}, {"assignment": "antisymmetric Hf–N stretch of N on two C and Hf", "at": "N96 N105 N114", "share_percent": 49, "mixed_with": "rock of CH₃ on N (29%); symmetric N–C stretch of CH₃ on N (18%)", "modes": 2, "harmonic_per_cm": {"r²SCAN+rVV10": 542, "rev-vdW-DF2": 526, "PBEsol": 526}, "harmonic_with_D_per_cm": 482, "bond_Å": {"r²SCAN+rVV10": 2.019, "rev-vdW-DF2": 2.03, "PBEsol": 2.02}, "force_constant_eV_per_Å2": 19.5}, {"assignment": "symmetric Hf–N stretch of N on two C and Hf", "at": "N114", "share_percent": 50, "mixed_with": "rock of CH₃ on N (27%); symmetric N–C stretch of CH₃ on N (19%)", "modes": 1, "harmonic_per_cm": {"r²SCAN+rVV10": 535, "rev-vdW-DF2": 521, "PBEsol": 521}, "harmonic_with_D_per_cm": 476, "bond_Å": {"r²SCAN+rVV10": 2.017, "rev-vdW-DF2": 2.027, "PBEsol": 2.024}, "force_constant_eV_per_Å2": 19.5}, {"assignment": "Hf–O stretch of O on Hf and Si", "at": "O79", "share_percent": 59, "mixed_with": "motion of the slab's own bonds (24%)", "modes": 1, "harmonic_per_cm": {"r²SCAN+rVV10": 453, "rev-vdW-DF2": 436, "PBEsol": 438}, "harmonic_with_D_per_cm": 452, "bond_Å": {"r²SCAN+rVV10": 1.983, "rev-vdW-DF2": 1.993, "PBEsol": 1.988}, "force_constant_eV_per_Å2": 16.8}, {"assignment": "skeletal bend at Hf on three N and O", "at": "Hf85", "share_percent": 30, "mixed_with": "torsion of CH₃ on N (26%); skeletal bend at N on two C and Hf (24%)", "modes": 1, "harmonic_per_cm": {"r²SCAN+rVV10": 312, "rev-vdW-DF2": 301, "PBEsol": 290}, "harmonic_with_D_per_cm": 274}, {"assignment": "torsion of CH₃ on N", "at": "C113", "share_percent": 51, "mixed_with": "skeletal bend at Hf on three N and O (20%)", "modes": 2, "harmonic_per_cm": {"r²SCAN+rVV10": 304, "rev-vdW-DF2": 293}, "harmonic_with_D_per_cm": 227, "normal_intensity_km_per_mol": {"r²SCAN+rVV10": 1.4, "rev-vdW-DF2": 0.0}}], "agreement": "rev-vdW-DF2's wavenumbers lie a mean 3.2% below r²SCAN+rVV10's, and it agrees on the order of 32 of 32 pairs of bands 20 to 200 cm⁻¹ apart. PBEsol's wavenumbers lie a mean 3.2% below r²SCAN+rVV10's, and it agrees on the order of 31 of 31 pairs of bands 20 to 200 cm⁻¹ apart."}, "difference_spectrum": {"about": "r²SCAN+rVV10's harmonic spectrum of the moving groups alone, after the step less before, for a field along the normal, with Gaussian lines 20 cm⁻¹ wide at half height. These are its largest peaks above 1050 cm⁻¹ that come from the bands given, each as the km/mol of one line of the same height. A band that only shifts makes a loss beside a gain, though one of the two can be too low or too weak to be listed. Gases aren't included. Nor are any groups that were held, whose intensities can change by as much or more, as an adsorbate screens or turns them.", "peaks": [{"per_cm": 3804, "mostly": "O–H stretch of OH on Si"}, {"per_cm": 3783, "mostly": "O–H stretch of OH on Si"}, {"per_cm": 3075, "gain": 6.8, "mostly": "antisymmetric C–H stretch of CH₃ on N"}, {"per_cm": 2969, "mostly": "antisymmetric C–H stretch of CH₃ on N"}, {"per_cm": 2936, "gain": 28, "mostly": "symmetric C–H stretch of CH₃ on N"}, {"per_cm": 2902, "mostly": "symmetric C–H stretch of CH₃ on N"}, {"per_cm": 2036, "mostly": "Ge–H stretch of GeH on Ge and two Si"}, {"per_cm": 2015, "mostly": "Ge–H stretch of GeH on Ge and two Si"}, {"per_cm": 1485, "gain": 13, "mostly": "antisymmetric deformation of CH₃ on N"}, {"per_cm": 1448, "gain": 6.8, "mostly": "antisymmetric deformation of CH₃ on N"}, {"per_cm": 1282, "mostly": "rock of CH₃ on N"}, {"per_cm": 1182, "gain": 37, "mostly": "antisymmetric N–C stretch of CH₃ on N"}], "held_groups": "By PBEsol's forces in fields of ±0.1 V/Å, and with each bond as a local mode, the held bonds' stretches' summed normal intensity goes from 83 to 63 km/mol for 3 Ge–H and from 27 to 12 km/mol for 2 O–H."}, "run_times": ["r²SCAN+rVV10 relaxation in VASP, after a rough warm-up in PBEsol, 2 runs (84 to 111 atoms): 597 to 1,471 s each on 32 vCPUs (AMD EPYC).", "r²SCAN+rVV10 force constants and dipole derivatives by finite differences in VASP, after a rough warm-up in PBEsol, 18 runs (84 to 111 atoms): 1,144 to 9,174 s each on 32 vCPUs (AMD EPYC, Intel Xeon).", "r²SCAN+rVV10 forces in two fields along the normal in VASP, after a rough warm-up in PBEsol, 2 runs (84 to 111 atoms): 672 to 976 s each on 32 vCPUs (AMD EPYC).", "rev-vdW-DF2 relaxation in VASP, after a rough warm-up in PBEsol, 2 runs (84 to 111 atoms): 841 to 3,215 s each on 16 vCPUs (AMD EPYC, Intel Xeon).", "rev-vdW-DF2 force constants and dipole derivatives by finite differences in VASP, after a rough warm-up in PBEsol, 13 runs (84 to 111 atoms): 1,199 to 9,503 s each on 16 vCPUs (AMD EPYC, Intel Xeon).", "rev-vdW-DF2 forces in two fields along the normal in VASP, after a rough warm-up in PBEsol, 2 runs (84 to 111 atoms): 591 to 812 s each on 16 vCPUs (AMD EPYC).", "PBEsol relaxation in VASP, after a rough warm-up in PBEsol, 2 runs (84 to 111 atoms): 505 to 4,706 s each on 16 vCPUs (AMD EPYC).", "PBEsol force constants and dipole derivatives by finite differences in VASP, after a rough warm-up in PBEsol, 13 runs (84 to 111 atoms): 637 to 6,725 s each on 16 vCPUs (AMD EPYC, Intel Xeon).", "PBEsol Born charges by perturbation theory in VASP, after a rough warm-up in PBEsol, 2 runs (84 to 111 atoms): 1,889 to 4,071 s each on 16 vCPUs (AMD EPYC).", "PBEsol forces in two fields along the normal in VASP, after a rough warm-up in PBEsol, 2 runs (84 to 111 atoms): 371 to 728 s each on 16 vCPUs (AMD EPYC, Intel Xeon)."]}